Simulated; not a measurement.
{"formula": "LaNiPtGa2", "space_group": "P4/nmm", "property": "surface energy and work function", "of": {"face": "(0 0 1)", "terminations": ["half a plane of La, with Ga at 1.31 Å beneath it as cut", "half a plane of La, with Pt at 1.21 Å beneath it as cut"]}, "method": {"name": "r²SCAN on a slab", "program": "dft", "known_error": "In our r²SCAN tests, work functions were 0.2 eV too low on average and up to 0.7 (37 faces of 16 crystals), and five elements' mean surface energies within 21% of measurement; compounds' are untested."}, "notes": ["The slab has no spin, so any moment that Ni would take up at the face is left out.", "The surface stress is rough: in our test on one face of a metal, it went from 0.8 to 1.9 N/m with the mesh and the thickness.", "The cut leaves half of one plane on each side, and a face that ends in a whole plane can have very different values.", "The cut breaks 23.8 La–Ga (3.34 to 3.38 Å), 10.6 La–Ni (3.20 Å), 10.6 La–Pt (3.30 Å) and 5.3 Pt–Ga (2.52 Å) bonds per nm², for the two new faces together.", "The slab's two sides differ, so its energy and stress are their means, and any pair of numbers is in the order of the terminations.", "The slab is bare and stoichiometric. A learned potential (PET-OMat) chose its cut and starting positions, from which r²SCAN relaxed it, with its middle held. A reconstruction may have been missed, and no other thickness was tried.", "The values leave out spin–orbit coupling."], "values": {"mean_surface_energy_J_per_m2": 1.41, "work_function_eV": [2.33, 2.42], "mean_tensile_surface_stress_averaged_over_directions_N_per_m": 1.1, "outer_atoms_move_out_from_slab_middle_A": [{"La": -0.34}, {"La": -0.33}]}, "structure": {"origin_choice": 2, "cell": {"a": 4.348, "c": 9.801}, "sites": [["La", "2c", 0.25, 0.25, 0.2393], ["Ni", "2a", 0.75, 0.25, 0], ["Pt", "2c", 0.25, 0.25, 0.6375], ["Ga", "2b", 0.75, 0.25, 0.5], ["Ga", "2c", 0.25, 0.25, 0.8949]], "relaxed_in": "r²SCAN", "starting_structure": "a calculated one from the Open Quantum Materials Database", "slab": {"atoms": 40, "thickness_A": 19.6, "surface_cell": {"a": 6.15, "b": 6.15, "gamma": 90.0}}}, "ground_state": {"method": "r²SCAN", "program": "dft", "energy_above_hull_meV_per_atom": 8, "magnetic_order": "none"}, "notes_on_the_results": {"notes": ["Another cut of this face gives 1.33 J/m², as the mean of its two sides."]}, "run_times": {"this_property": ["The learned potential PET-OMat, first guess at the structure, which DFT may not use (10 atoms): 11 s on 4 vCPUs (Intel Xeon).", "The learned potential PET-OMat, screening and relaxations of candidate slabs, 3 runs (at most 112 atoms): from 56 s (1 face) to 5.8 min (13 faces) on 16 vCPUs, summing to 7.8 min.", "r²SCAN relaxation in a fixed cell, 4 runs (cell with vacuum): from 33 s (20 atoms, 81 k-points, 4 steps) to 2.5 min (40 atoms, 27 k-points, 5 steps) on 16 vCPUs (Intel Xeon), summing to 5.0 min.", "r²SCAN single point, 8 runs: from 19 s (10 atoms, 1,183 k-points) to 69 s (40 atoms, 52 k-points, cell with vacuum) on 16 vCPUs (Intel Xeon), summing to 5.3 min.", "Together these used 4.9 vCPU-hours.", "These runs were for 4 cuts of its faces together."]}}